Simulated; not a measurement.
{"formula": "ZrIrSi", "space_group": "P-62m", "property": "Bader charges", "method": {"name": "r²SCAN, with Bader's analysis of the density", "program": "our DFT code", "known_error": "In our tests on over 100 crystals, our DFT code's and VASP's mean charges of an element differed by 0.01 e in the median, and by about 0.3 e at most, in perchlorates, where our DFT code's match a calculation with all the electrons."}, "notes": ["Sites are numbered by element in the order of the structure's list, and are given only where an element's atoms differ by 0.05 e or more.", "A Bader charge is not an oxidation state: in a salt it's usually smaller, and in an alloy it also counts how the atoms share the space.", "Our own script averages the atoms' charges, and gives any maximum of the density on a bond between two like atoms of a non-metal or metalloid to those atoms.", "Electrons between the atoms, as in an electride, count as an atom's unless the density has a maximum there.", "The values leave out spin–orbit coupling."], "caution": "The crystal's structure or ground state is in some doubt; see the notes after the results.", "values": {"mean_charges_e": {"Zr": 1.66, "Ir": -1.5, "Si": -0.17}, "charges_of_unlike_sites_e": {"Si1": 0.31, "Si2": -0.41}, "mean_basin_volumes_Å3": {"Zr": 13.0, "Ir": 20.9, "Si": 14.0}}, "structure": {"cell": {"a": 6.461, "c": 3.973}, "sites": [["Zr", "3f", 0.4256, 0, 0], ["Ir", "3g", 0.7529, 0, 0.5], ["Si", "1a", 0, 0, 0], ["Si", "2d", "1/3", "2/3", 0.5]], "relaxed_in": "r²SCAN", "starting_structure": "a calculated one from the Alexandria database"}, "ground_state": {"method": "r²SCAN", "program": "our DFT code", "energy_above_hull_meV_per_atom": 36, "magnetic_order": "none"}, "notes_on_the_results": {"notes": ["The remaining notes are on the crystal's structure and ground state.", "The crystal lies 36 meV per atom above another structure of this formula, one from the Materials Project in space group Pnma."]}, "run_times": {"this_property": ["Our DFT code, r²SCAN single point with Bader charges (9 atoms, 832 k-points): 44 s on 4 vCPUs (Intel Xeon)."]}}